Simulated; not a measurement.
{"film": "borophosphosilicate glass with three B and two P to 14 Si", "guest": "Os", "method": "Plane-wave PAW DFT in our DFT code, at Γ, in fixed periodic cells with one added atom of the guest. Many starts were proposed by a learned potential, and r²SCAN found every structure here, with a cutoff of 330 eV, coarse grids and a held total spin. Energies are single points at those structures, with a free spin and the program's search for lower electronic states, in r²SCAN, r²SCAN+rVV10 and PBEsol at 570 eV, and in HSE06 and DD-PBE0 at 510 eV. (The cutoffs are smooth, and the program's warnings quote their upper ends, 10% higher.) Another method may prefer another site, spin or path than r²SCAN's. DD-PBE0 is PBE0 with 1/ε∞ of exact exchange, here 0.46. A full shell with a wide gap was tested for a magnetic state only in r²SCAN. There is no spin–orbit coupling, and no thermal or zero-point term. A cell's highest filled and lowest empty Kohn–Sham levels are given where they lie at the guest, shifted for its images, which can put them outside the gap.", "cells": "The film is modelled by 5 periodic cells, with no surface, which were chosen from 12 for a low energy and a wide gap. Each was built from chosen groups, with no dangling bond, by Wooten, Winer and Weaire's bond switching on our own rough springs, at a chosen 2.18 g/cm³, so its chemistry is assumed, and a deposited film has more defects. The learned potential PET-MAD-S 1.6 then relaxed each, with or without a brief anneal, and kept whichever of 40 or more local disturbances lowered it, and r²SCAN+rVV10 relaxed it to zero stress. This record uses 2 of them.", "check_against_measurements": "We found no measured energy of solution or charge level to check these against. Ten ions' bonds in silica, two silicate glasses and As₂Se₃ were a mean of 3.7% from those in X-ray absorption, and mostly too long, which missed our mark of 3%. The measured ions have compensating charges nearby, which these lack, and six are in a glass of another composition.", "known_errors": "Cells scatter by a median 0.14 eV, and in 10 trials another seed's first search moved the stablest energy by a mean of 0.15 eV (each about 6% of a typical one), and at worst by 0.65 eV. In cells four times as large, 9 energies at charge +1 moved by a mean of 0.02 eV (about 1%), 16 at +2 by 0.10 eV (2%), and 10 at higher charges by 0.25 eV (5%), and at worst by 0.53 eV. About a tenth of charged sites have a potential that is centred away from the guest, and can be further off. VASP's r²SCAN, at the same structures, differed from 21 energies of solution by a mean of 0.04 eV (1.5%). A search twice as hard found a site over 0.1 eV lower for 16 of 81 charges, and ended that much higher for 3. Real films have rarer and deeper sites, and other defects, than a few small cells do, and their density may differ.", "film_alone": {"atoms_in_a_cell": {"Si": 28, "B": 6, "P": 4, "O": 75}, "density_g_per_cm3": 2.26, "r²SCAN_permittivity_at_Γ_as_a_median_of_three_cells": {"static": 3.95, "optical": 2.19}, "gap_at_Γ_eV": {"r²SCAN": 5.89, "r²SCAN+rVV10": 5.76, "PBEsol": 5.25, "HSE06": 7.01, "DD-PBE0": 9.91}}, "definitions": "An energy of solution is that of moving one atom from its own crystal (hcp Os, relaxed in each semilocal method on a dense mesh), or from the vacuum, to the lowest site found in a cell. Any electrons go to or from the middle of that method's gap. A real contact sets another Fermi level, and each eV higher adds the charge × 1 eV, so a negative energy needn't mean that the metal dissolves. A charge is the whole cell's, and needn't be the guest's oxidation state. Its images are corrected by Kumagai and Oba's scheme. Charges from −1 to +3 were tried. A learned potential relaxed over 100 starts in a cell, in its voids and its bonds, and at each charge r²SCAN relaxed the lowest few and some others. In cell 1 r²SCAN also started from low sites found there for Sc. The guest replaces no atom, so a slow reaction with the film could end lower. A charge has values only if r²SCAN leaves no loose electron, hole or spin in the film in at least half of the cells, though the film's own bonds may take up or give a pair of electrons. A level under 0 or over the gap lies in a band. Two of the film's atoms count as bonded up to 0.33 Å over their covalent radii's sum, unless both are Si, Ge, B or P and they share two or more N, O or C neighbours. A bond is listed as broken or made only if their distance also changes by over 0.5 Å, and a metal's contacts with metals, Si or Ge aren't listed.", "stablest_charge_at_mid-gap": {"r²SCAN": "0", "r²SCAN+rVV10": "0", "PBEsol": "0", "HSE06": "0", "DD-PBE0": "+1"}, "its_mean_energy_of_solution_eV": {"from_its_crystal": {"r²SCAN": 5.21, "r²SCAN+rVV10": 5.27, "PBEsol": 5.56}, "from_the_free_atom": {"r²SCAN": -2.88, "r²SCAN+rVV10": -3.29, "PBEsol": -3.9, "HSE06": -2.31, "DD-PBE0": -2.13}}, "references'_moments_μB": {"the_free_atom": 4.0}, "mean_charge_levels_over_the_valence_edge_eV": {"r²SCAN": {"+3/+2": 0.29, "+2/+1": 1.02, "+1/0": 2.63, "0/−1": 3.63}, "r²SCAN+rVV10": {"+3/+2": 0.31, "+2/+1": 1.02, "+1/0": 2.62, "0/−1": 3.61}, "PBEsol": {"+3/+1": 0.4, "+1/0": 2.37, "0/−1": 3.05}, "HSE06": {"+3/+2": 1.09, "+2/+1": 2.06, "+1/0": 3.48, "0/−1": 4.71}, "DD-PBE0": {"+3/+2": 2.5, "+2/+1": 4.48, "+1/0": 5.2, "0/−1": 6.91}}, "methods_agree_on": {"the_stablest_charge": false, "the_sign_from_its_crystal": true, "the_sign_from_the_free_atom": true}, "by_charge": {"−1": {"mean_from_its_crystal_eV": {"r²SCAN": 5.89, "r²SCAN+rVV10": 6.0, "PBEsol": 5.98}, "mean_from_the_free_atom_eV": {"r²SCAN": -2.2, "r²SCAN+rVV10": -2.57, "PBEsol": -3.48, "HSE06": -1.1, "DD-PBE0": 0.06}, "r²SCAN_lowest_sites": {"cell 1": {"from_its_crystal_eV": 5.84, "charge_correction_in_that_eV": 0.36, "film's_bonds_changed": {"broken": {"Si–O": 2, "P–O": 1}, "made": {"Si–O": 1, "B–O": 1}}, "neighbours_Å": "O 1.92, O 1.98, P 2.18, O 2.34, Si 2.35", "guest's_Bader_charge_e": 0.5, "cell's_moment_μB": 1.0, "guest's_Hirshfeld_moment_μB": 0.68, "highest_filled_level": {"over_the_film's_valence_edge_eV": 3.28, "share_on_the_guest": 0.47}, "lowest_empty_level": {"over_the_film's_valence_edge_eV": 4.82, "share_on_the_guest": 0.58}, "atoms_within_3.6_Å_of_the_guest_xyz": "O -1.74 0.79 -0.12; O 1.79 0.74 0.39; P -0.78 -2.01 -0.33; O -0.19 1.61 -1.69; Si 0.59 -1.63 1.60; B -1.57 1.89 -1.10; B 2.13 1.44 1.47; O -0.26 -2.91 0.89; O -0.25 -2.82 -1.57; O 1.27 1.57 2.59; O 2.16 -2.05 1.41; O -2.35 -2.31 -0.33; Si 0.65 1.30 -3.01; O -1.47 3.21 -0.49; O 0.31 -0.18 -3.58"}, "cell 2": {"from_its_crystal_eV": 5.94, "charge_correction_in_that_eV": 0.35, "film's_bonds_changed": {"broken": {"P–O": 3}, "made": {"Si–O": 1}}, "neighbours_Å": "O 1.95, O 1.95, O 1.96, P 2.11, O 2.27", "guest's_Bader_charge_e": 1.2, "cell's_moment_μB": 1.0, "guest's_Hirshfeld_moment_μB": 0.82, "highest_filled_level": {"over_the_film's_valence_edge_eV": 3.33, "share_on_the_guest": 0.5}, "lowest_empty_level": {"over_the_film's_valence_edge_eV": 4.78, "share_on_the_guest": 0.66}, "atoms_within_3.6_Å_of_the_guest_xyz": "O 1.07 1.62 0.10; O -1.19 0.85 -1.30; O 1.61 -1.04 0.40; P -1.03 0.30 1.82; O -0.88 -2.07 -0.27; Si 2.15 -1.78 -0.90; O -1.02 1.80 2.30; Si -2.34 0.04 -2.03; O 2.02 -0.92 -2.30; Si 2.56 1.99 0.50; P -0.30 -3.27 -0.95; O -3.35 -0.60 -0.91; O 1.22 -3.15 -1.15"}}}, "0": {"mean_from_its_crystal_eV": {"r²SCAN": 5.21, "r²SCAN+rVV10": 5.27, "PBEsol": 5.56}, "mean_from_the_free_atom_eV": {"r²SCAN": -2.88, "r²SCAN+rVV10": -3.29, "PBEsol": -3.9, "HSE06": -2.31, "DD-PBE0": -1.89}, "r²SCAN_lowest_sites": {"cell 1": {"from_its_crystal_eV": 5.42, "film's_bonds_changed": {"broken": {"Si–O": 1}}, "neighbours_Å": "O 1.94, O 2.12, Si 2.23, O 2.61", "guest's_Bader_charge_e": 0.09, "cell's_moment_μB": 2.0, "guest's_Hirshfeld_moment_μB": 1.75, "highest_filled_level": {"over_the_film's_valence_edge_eV": 3.05, "share_on_the_guest": 0.67}, "lowest_empty_level": {"over_the_film's_valence_edge_eV": 4.62, "share_on_the_guest": 0.75}, "atoms_within_3.6_Å_of_the_guest_xyz": "O -1.07 -1.11 1.17; O 0.80 1.70 -0.97; Si 0.47 -1.17 -1.84; O 1.76 -1.33 1.39; Si -1.25 -2.69 1.14; O 1.98 -1.81 -1.80; O 0.50 -0.27 -3.25; P 0.29 2.83 -1.80; O -0.47 -2.48 -2.24; O -2.98 1.59 -0.36; O -3.33 -1.07 -0.67; P 1.59 -2.76 1.64; O 0.25 -3.41 1.14"}, "cell 2": {"from_its_crystal_eV": 4.99, "film's_bonds_changed": {"broken": {"P–O": 1}, "made": {"Si–O": 1}}, "neighbours_Å": "O 1.82, O 2.00, P 2.13, O 2.24", "guest's_Bader_charge_e": 0.93, "cell's_moment_μB": 0.0, "guest's_Hirshfeld_moment_μB": 0.01, "highest_filled_level": {"over_the_film's_valence_edge_eV": 2.39, "share_on_the_guest": 0.54}, "lowest_empty_level": {"over_the_film's_valence_edge_eV": 3.96, "share_on_the_guest": 0.67}, "atoms_within_3.6_Å_of_the_guest_xyz": "O -1.26 1.11 0.72; O 0.37 -1.68 -1.03; P 0.93 1.40 -1.31; O -1.39 -1.21 1.27; Si -2.56 0.11 1.44; O 2.00 0.76 -2.36; O -0.07 2.18 -2.32; O 1.79 2.68 -0.89; P 0.72 -2.33 -2.33; O -2.44 0.87 -2.18; Si -1.81 -2.77 0.97"}}}, "+1": {"mean_from_its_crystal_eV": {"r²SCAN": 5.52, "r²SCAN+rVV10": 5.53, "PBEsol": 5.82}, "mean_from_the_free_atom_eV": {"r²SCAN": -2.57, "r²SCAN+rVV10": -3.03, "PBEsol": -3.64, "HSE06": -2.29, "DD-PBE0": -2.13}, "r²SCAN_lowest_sites": {"cell 1": {"from_its_crystal_eV": 5.63, "charge_correction_in_that_eV": 0.44, "film's_bonds_changed": {"broken": {"Si–O": 1}}, "neighbours_Å": "O 1.91, O 2.00, O 2.03, Si 2.27", "guest's_Bader_charge_e": 0.55, "cell's_moment_μB": 1.0, "guest's_Hirshfeld_moment_μB": 0.82, "highest_filled_level": {"over_the_film's_valence_edge_eV": 1.11, "share_on_the_guest": 0.66}, "lowest_empty_level": {"over_the_film's_valence_edge_eV": 2.59, "share_on_the_guest": 0.71}, "atoms_within_3.6_Å_of_the_guest_xyz": "O -1.50 -0.87 0.79; O -0.16 1.78 -0.91; O 1.07 -1.23 1.20; Si 0.15 -1.15 -1.95; Si -1.89 -2.43 0.94; P 0.90 -2.69 1.55; O 1.56 -1.97 -2.06; O 0.06 -0.19 -3.29; O -1.02 -2.29 -2.15; O -0.43 -3.27 1.01; P -0.50 2.96 -1.77"}, "cell 2": {"from_its_crystal_eV": 5.41, "charge_correction_in_that_eV": 0.41, "film's_bonds_changed": {"broken": {"P–O": 1}}, "neighbours_Å": "O 1.70, O 2.03, P 2.19, O 2.53", "guest's_Bader_charge_e": 1.03, "cell's_moment_μB": 1.0, "guest's_Hirshfeld_moment_μB": 0.48, "highest_filled_level": {"over_the_film's_valence_edge_eV": 1.18, "share_on_the_guest": 0.48}, "lowest_empty_level": {"over_the_film's_valence_edge_eV": 2.66, "share_on_the_guest": 0.61}, "atoms_within_3.6_Å_of_the_guest_xyz": "O 0.67 0.85 1.31; O -0.31 -1.58 -1.24; P 0.87 1.36 -1.49; O -1.64 -1.42 1.30; O 1.91 0.64 -2.44; O -0.15 2.01 -2.52; O 1.69 2.61 -1.02; Si -2.90 -0.34 1.48; P 0.37 -2.48 -2.24; O -2.49 0.75 -2.24; O -3.46 0.10 0.05; O -2.52 0.92 2.38"}}}, "+2": {"mean_from_its_crystal_eV": {"r²SCAN": 7.45, "r²SCAN+rVV10": 7.4, "PBEsol": 8.4}, "mean_from_the_free_atom_eV": {"r²SCAN": -0.64, "r²SCAN+rVV10": -1.17, "PBEsol": -1.06, "HSE06": -0.84, "DD-PBE0": -1.66}, "r²SCAN_lowest_sites": {"cell 1": {"from_its_crystal_eV": 7.11, "charge_correction_in_that_eV": 1.59, "film's_bonds_changed": "none", "neighbours_Å": "O 1.95, O 1.97, O 2.50", "guest's_Bader_charge_e": 1.34, "cell's_moment_μB": 4.0, "guest's_Hirshfeld_moment_μB": 3.35, "highest_filled_level": {"over_the_film's_valence_edge_eV": -0.1, "share_on_the_guest": 0.89}, "lowest_empty_level": {"over_the_film's_valence_edge_eV": 1.29, "share_on_the_guest": 0.74}, "atoms_within_3.6_Å_of_the_guest_xyz": "O -0.48 1.42 -1.24; O 0.41 -1.59 1.09; O -1.88 -1.42 -0.84; O 0.38 -1.78 -2.05; O 2.84 1.02 -0.02; Si -1.22 -1.71 -2.32; O 2.70 -1.43 -1.09; P 0.22 -3.09 1.10; P -1.00 2.55 -2.11; Si -2.47 -2.58 0.17"}, "cell 2": {"from_its_crystal_eV": 7.78, "charge_correction_in_that_eV": 1.63, "film's_bonds_changed": "none", "neighbours_Å": "O 1.98, O 2.11, O 2.17", "guest's_Bader_charge_e": 1.32, "cell's_moment_μB": 4.0, "guest's_Hirshfeld_moment_μB": 3.37, "highest_filled_level": {"over_the_film's_valence_edge_eV": -0.5, "share_on_the_guest": 0.83}, "lowest_empty_level": {"over_the_film's_valence_edge_eV": 0.99, "share_on_the_guest": 0.77}, "atoms_within_3.6_Å_of_the_guest_xyz": "O 0.72 1.75 -0.56; O -1.46 -1.25 0.87; O 0.17 -1.11 -1.86; Si -2.73 -0.08 1.03; O 0.08 0.36 2.97; P 1.48 2.04 -1.86; O -2.19 1.09 1.97; O -3.15 0.35 -0.45; O 2.39 0.82 -2.04; O -1.79 1.12 -2.58; Si -1.88 -2.86 0.53; O 1.69 -1.65 2.56; Si -1.01 1.58 2.99; P 0.92 -2.03 -2.79"}}}, "+3": {"mean_from_its_crystal_eV": {"r²SCAN": 10.11, "r²SCAN+rVV10": 9.97, "PBEsol": 10.28}, "mean_from_the_free_atom_eV": {"r²SCAN": 2.02, "r²SCAN+rVV10": 1.4, "PBEsol": 0.82, "HSE06": 1.57, "DD-PBE0": 0.8}, "r²SCAN_lowest_sites": {"cell 1": {"from_its_crystal_eV": 10.3, "charge_correction_in_that_eV": 3.39, "film's_bonds_changed": {"broken": {"Si–O": 1}, "made": {"Si–O": 1}}, "neighbours_Å": "O 2.04, O 2.05, O 2.10, O 2.11, O 2.12, O 2.22", "guest's_Bader_charge_e": 1.71, "cell's_moment_μB": 1.0, "guest's_Hirshfeld_moment_μB": 0.77, "highest_filled_level": {"over_the_film's_valence_edge_eV": -1.31, "share_on_the_guest": 0.69}, "lowest_empty_level": {"over_the_film's_valence_edge_eV": -0.25, "share_on_the_guest": 0.69}, "atoms_within_3.6_Å_of_the_guest_xyz": "O -1.41 1.46 -0.18; O 1.55 -1.34 0.08; O -0.67 -1.69 -1.06; O -0.50 -1.13 1.71; O 0.81 0.71 -1.82; O 1.54 1.12 1.15; Si 0.91 -2.20 -1.24; Si 2.45 -0.30 1.10; Si -2.37 -1.63 -1.18; O -2.98 -1.32 0.28; P 1.74 0.03 -2.80; O 1.72 -1.52 -2.48; P -0.70 -2.58 2.13; O -2.59 -0.41 -2.21; P -2.05 2.56 -1.01; Si 1.89 2.79 1.18"}, "cell 2": {"from_its_crystal_eV": 9.91, "charge_correction_in_that_eV": 3.37, "film's_bonds_changed": {"broken": {"Si–O": 1}, "made": {"Si–O": 1}}, "neighbours_Å": "O 1.91, O 1.95, O 1.99, O 2.06", "guest's_Bader_charge_e": 1.68, "cell's_moment_μB": 3.0, "guest's_Hirshfeld_moment_μB": 2.32, "highest_filled_level": {"over_the_film's_valence_edge_eV": -1.41, "share_on_the_guest": 0.82}, "lowest_empty_level": {"over_the_film's_valence_edge_eV": 0.34, "share_on_the_guest": 0.75}, "atoms_within_3.6_Å_of_the_guest_xyz": "O -1.23 0.89 1.16; O 0.83 1.68 -0.55; O 0.86 -1.25 -1.29; O -1.38 -1.43 0.56; Si -2.47 -0.12 0.85; P 1.43 2.10 -1.89; O -3.26 0.30 -0.47; O -1.90 1.13 -2.58; O 2.25 0.92 -2.38; P 0.99 -1.94 -2.62; Si -1.94 -2.97 0.22"}}}}, "doubts": ["Some of these results are doubtful; see the notes after them."], "notes_on_the_results": {"doubts": ["At charge +1, the cells' sites rank quite differently in DD-PBE0 than in r²SCAN, so the mean there is probably too high, and its levels unsure."]}, "run_times": ["the guest's starting places, by geometry alone, 2 runs: 11 to 12 s each on 4 vCPUs (AMD EPYC 9755).", "relaxations with a learned potential, and not DFT, 20 runs (114 atoms): 3 to 25 s each on one shared H100.", "relaxations at each charge, in r²SCAN at the searches' cutoff, in our DFT code, 2 runs (114 atoms): 549 to 599 s each on one H100.", "relaxations at each charge, in r²SCAN at the searches' cutoff, in our DFT code, 5 runs (114 atoms): 209 to 509 s each on 4 vCPUs (AMD EPYC 9755).", "single points in r²SCAN, then r²SCAN+rVV10, then PBEsol, with the search for lower states, in our DFT code, 12 runs (113 to 114 atoms): 68 to 633 s each on 8 vCPUs (AMD EPYC, AMD EPYC 9755, Intel Xeon).", "single points in HSE06, then DD-PBE0, with the search for lower states, in our DFT code, 2 runs (113 atoms): 15 to 17 s each on one H200.", "relaxations of the film with the guest taken out, in r²SCAN at the searches' cutoff, in our DFT code, 2 runs (113 atoms): 833 to 1,025 s each on 4 vCPUs (AMD EPYC 9755).", "single points in r²SCAN, with the search for lower states, in our DFT code, 2 runs (113 atoms): 159 to 170 s each on 8 vCPUs (AMD EPYC 9755).", "single points in HSE06, then DD-PBE0, with the search for lower states, in our DFT code, 10 runs (114 atoms): 34 to 74 s each on one H100.", "the free atom in r²SCAN, in our DFT code (1 atoms): 30 s on 8 vCPUs (AMD EPYC).", "the free atom in r²SCAN+rVV10, in our DFT code (1 atoms): 38 s on 8 vCPUs (AMD EPYC).", "the free atom in PBEsol, in our DFT code (1 atoms): 22 s on 8 vCPUs (AMD EPYC).", "the free atom in HSE06, in our DFT code (1 atoms): 49 s on 8 vCPUs (AMD EPYC).", "the free atom in DD-PBE0, in our DFT code (1 atoms): 122 s on 8 vCPUs (AMD EPYC 9755).", "the guest's own crystal, relaxed in r²SCAN, in our DFT code (2 atoms): 19 s on 8 vCPUs (AMD EPYC).", "the guest's own crystal, relaxed in r²SCAN+rVV10, in our DFT code (2 atoms): 22 s on 8 vCPUs (AMD EPYC).", "the guest's own crystal, relaxed in PBEsol, in our DFT code (2 atoms): 13 s on 8 vCPUs (AMD EPYC)."]}